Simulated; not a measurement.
{"formula": "AlSiS3", "space_group": "P-31m", "property": "one free layer's structure and bands, and the energy to peel it off the crystal", "method": {"name": "r²SCAN+rVV10, with HSE06 for the gap that is marked so", "program": "dft", "known_error": "In our tests its exfoliation energies lay within the wide scatter of measurements for three crystals and 35% under the one measurement for a fourth, the gaps of 11 monolayers were on average a fifth narrower than tunnelling spectra give on a substrate (which itself narrows them), and the ionisation energies of three dichalcogenides were within 0.15 eV of the usual values on a substrate, so that with the narrow gaps their affinities came out 0.4 to 0.6 eV too large, while wide-gap BN's ionisation energy was 1.5 eV too small. Those tests were all without HSE06."}, "notes": ["Here k is in the reciprocal vectors of the layer's cell.", "The layer's values leave out spin–orbit coupling.", "The shortest contact between the crystal's layers is S–S.", "The layer was relaxed with about 14 Å of vacuum between its images, keeping its symmetry, and wasn't tested for distortions or unstable vibrations. Its cell is converged to about 0.3% by its stress, with any steps made between relaxations in fixed cells.", "The space group and the ground state are the bulk crystal's, as are the sizes of the errors in the later notes, though their warnings about the method hold for the layer too.", "The remaining notes are on the crystal's structure and ground state.", "The gap in r²SCAN+rVV10 is typically 20 to 30% too narrow, by our tests."], "caution": "Some of these results are doubtful; see the notes after them.", "structure": {"free_layer": {"layer_group_in_its_standard_setting": "p-31m", "cell": {"a": 5.94, "b": 5.94, "gamma": 120.0}, "columns": ["element", "x", "y", "height_Å"], "atoms": [["Al", 0.3333, 0.6667, 0.0], ["Al", 0.6667, 0.3333, 0.0], ["Si", 0.0, 0.0, -1.102], ["Si", 0.0, 0.0, 1.102], ["S", 0.0, 0.3526, -1.536], ["S", 0.3526, 0.0, -1.536], ["S", 0.6474, 0.6474, -1.536], ["S", 0.0, 0.6474, 1.536], ["S", 0.3526, 0.3526, 1.536], ["S", 0.6474, 0.0, 1.536]], "relaxed_in": "r²SCAN+rVV10"}, "bulk_crystal": {"cell": {"a": 5.94, "c": 6.411}, "sites": [["Al", "2c", "1/3", "2/3", 0], ["Si", "2e", 0, 0, 0.1718], ["S", "6k", 0.3525, 0, 0.2398]], "relaxed_in": "r²SCAN+rVV10", "starting_structure": "a calculated one from the Alexandria database"}}, "values": {"exfoliation_energy_meV_per_Å2": 15.6, "exfoliation_energy_meV_per_atom": 48, "exfoliation_energy_from_a_better_stacking_meV_per_Å2": 18.1, "layer_band_gap_eV": 3.19, "layer_gap_is_direct": false, "layer_least_direct_gap_eV": 3.31, "layer_valence_top_at": "a point near k = (0.36, 0.02)", "layer_conduction_bottom_at": "K", "layer_band_gap_hse06_eV": 3.76, "layer_ionisation_energy_eV": 6.38, "layer_electron_affinity_eV": 3.19, "layer_magnetic_order": "none", "layer_thickness_between_outermost_nuclei_Å": 3.07, "layer_strain_when_freed_percent": 0.0, "layer_spacing_in_the_crystal_Å": 6.41, "shortest_contact_between_layers_Å": 3.77}, "ground_state": {"method": "r²SCAN+rVV10", "program": "dft", "energy_above_hull_meV_per_atom": 47, "magnetic_order": "none"}, "notes_on_the_results": {"notes": ["By an estimate from runs of rigid layers, the crystal would gain 2.5 meV/Å² by sliding its layers to another stacking.", "Where the edges lie is less sure than the gap, since other valleys may come close.", "In HSE06, by the DFT code, at the same positions and without spin–orbit coupling, the layer's gap is 3.76 eV, direct or nearly so. The crystal's gap in HSE06 is 3.11 eV.", "The remaining notes are on the crystal's structure and ground state.", "An estimate puts this formula's other structure higher. It rests on a stored DFT result in the DFT code's r²SCAN, shifted by a fit to the scale of the DFT code's r²SCAN+rVV10. Only the shift depends on a structure that a learned potential relaxed."]}, "run_times": {"this_property": ["r²SCAN+rVV10 single point, 9 runs (10 atoms): from 8 s to 13 s (both of those: 80 k-points) on 4 vCPUs (AMD EPYC), summing to 90 s.", "r²SCAN+rVV10 relaxation in a fixed cell (10 atoms, 16 k-points, cell with vacuum, 4 steps): 14 s on 4 vCPUs (AMD EPYC).", "r²SCAN+rVV10 single point with band energies, 4 runs (10 atoms, 16 k-points, cell with vacuum): from 9 s (bands at 4 k-points) to 17 s (bands at 18 k-points) on 4 vCPUs (AMD EPYC), summing to 50 s.", "r²SCAN+rVV10 single point with band energies, 2 runs (10 atoms, 16 k-points, cell with vacuum): 9 s (bands at 37 k-points) and 10 s (bands at 47 k-points) on 16 vCPUs (AMD EPYC).", "HSE06 single point with band energies, 3 runs (10 atoms): from 13 s (12 k-points, bands at 2 k-points, cell with vacuum) to 18 s (4×4×4 k-mesh, bands at 3 k-points) on 16 vCPUs (AMD EPYC), summing to 44 s.", "Together these used 27 vCPU-minutes."]}}